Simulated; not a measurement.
{"formula": "In3Se", "space_group": "Cmmm", "property": "orbital make-up of the electronic states", "method": {"name": "r²SCAN+rVV10, with Löwdin's projections of the states", "program": "our DFT code", "known_error": "In our tests on 61 crystals, our DFT code and VASP agreed within 0.05 eV on a centre and 1 point on a share nine times in ten, but another choice of orbitals often changes a share by 10 to 60% of itself, and typically moves a centre by 0.1 eV, or by 0.3 for an early metal's d and 0.7 for a metal's p."}, "notes": ["Our DFT code projects the states on free atoms' orbitals, made orthogonal by Löwdin's method, and our own script averages over energy, so counts and shares are approximate.", "A shell's centre is the mean energy of the middle 80% of its filled states, over all its element's atoms, and its marks are the means around their 10% and 90% points. Its count includes its share of the bonds, so a formally empty shell has one too.", "Energies are from the Fermi level, and states are counted down to −17 eV. A shell may have gaps between its marks, so its centre is a mean and needn't be a level. Weight in a distant band can pull a mark far out, and the centre too.", "Densities of states are of both spins, and are converged to about 5%, except beside narrow peaks and in dips. Those at the Fermi level are averaged over about 0.1 eV, so beside a steep edge they take in its tail.", "The rest of the states lies in shells that aren't named, such as most elements' outer s, or in no orbital, as between the atoms.", "These states are calculated without spin–orbit coupling, which would split In 5p and Se 4p."], "values": {"filled_shells": {"In 5s": {"electrons_per_atom": 1.3, "centre_eV": -4.92, "lower_mark_eV": -7.8, "upper_mark_eV": -1.2}, "In 5p": {"electrons_per_atom": 1.6, "centre_eV": null, "lower_mark_eV": null, "upper_mark_eV": -0.5}, "Se 4p": {"electrons_per_atom": 4.4, "centre_eV": -3.51, "lower_mark_eV": -6.3, "upper_mark_eV": -1.3}}, "states_at_the_fermi_level_per_eV_per_atom": 0.38, "mean_states_per_eV_per_atom_in_ranges_from_the_fermi_level": {"−1.5 to 0 eV": 0.4, "−0.3 to 0 eV": 0.39, "0 to 0.3 eV": 0.34, "0 to 1.5 eV": 0.39}, "shares_at_the_fermi_level_percent": {"In 5p": 70, "In 5s": 14, "Se 4p": 12, "the rest": 4}, "states_at_the_fermi_level_per_eV_per_atom_of_its_element": {"In 5s": 0.073, "In 5p": 0.36, "Se 4p": 0.18}}, "structure": {"cell": {"a": 6.042, "b": 9.061, "c": 3.875}, "sites": [["In", "2a", 0, 0, 0], ["In", "4j", 0, 0.2689, 0.5], ["Se", "2b", 0.5, 0, 0]], "relaxed_in": "r²SCAN+rVV10", "starting_structure": "a calculated one from the Alexandria database"}, "ground_state": {"method": "r²SCAN+rVV10", "program": "our DFT code", "energy_above_hull_meV_per_atom": 76, "magnetic_order": "none"}, "notes_on_the_results": {"notes": ["Part of In 5p lies far down, among the s bands, which pull its lower mark down to −10.0 eV, and can pull its centre too, which comes out at −3.60 eV, so neither is given as a value.", "Within 1.5 eV of the Fermi level the density of states, per eV and atom and averaged over about 0.1 eV, is highest (0.52) at −0.70 eV. Within 1.5 eV of the Fermi level it is lowest (0.24) at the lower end of that range."]}, "run_times": {"this_property": ["Our DFT code, r²SCAN+rVV10 single point with density of states (4 atoms, 441 k-points, 2,873-point k-mesh for the density of states): 11 s on 16 vCPUs (AMD EPYC)."]}}